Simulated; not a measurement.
{"material": "amorphous Al₀.₇B₀.₃O₀.₉₁N₀.₃₉ on GaN", "family": "amorphous insulators on GaN and silicon carbide", "design": {"channel": "GaN", "host": "Al", "guest": "B", "share": 0.3, "nitrogen": 0.3}, "what": "one cell of amorphous Al₀.₇B₀.₃O₀.₉₁N₀.₃₉", "formula": "Al39B17N22O51", "method": "Quenched from the melt with the learned potential PET-MAD, which also gave the vibrations, and relaxed with its cell in r²SCAN (our DFT code). The gap with vibrations is from one snapshot, so its difference from the gap at rest is noisy. A gap is at Γ. It passes over one filled level for every 20 anions, and up to as many empty ones that are spread over fewer than ten atoms. The optical permittivity is from r²SCAN in VASP.", "check_against_measurements": {"summary": "Barriers for holes were compared with 18 photoemission values from three groups, mostly of simple oxides on GaN. A change of insulator within one group's values was 0.63 eV off, against 1.03 eV for predicting no change, but among the metal oxides alone it was hardly better than predicting no change. Barriers for electrons failed the same check (1.6 eV off, no better than no change), and oxynitrides, the interface's own dipole and the other properties are unchecked.", "properties": {"barrier for holes": {"bar": "missed, with an error in a change of 0.63 eV, where 0.5 was allowed and predicting no change gives 1.03", "least_change_taken_as_resolved": "0.65 eV"}}, "failed": {"barrier for electrons": "an error in a change of 1.63 eV, against a bar of 0.50 and 1.60 for predicting no change"}}, "known_limit": "Against 12 measured cases on GaN and SiC, ten of this method's conduction edges were within about 0.8 eV, as often high as low. MgO's was about 3 eV too low, and that of an oxide of Al and Ti 1.5 eV too high. So a change in the barrier for electrons between insulators was no better than predicting none.", "caveats": ["By our own rule, a cell is partly crystallised if its cations' strongest Bragg peak is over half a perfect crystal's. Glassy ones have 0.15 to 0.4 of it, and some lie between.", "The hybrid's gaps of these glasses can miss those of real films by about 2 eV either way. Silica's is 9.9 eV against a measured 8.9 (Afanas'ev and Stesmans, 2000), and MgO's barriers on GaN are 2.3 eV for holes and 0.1 for electrons, against a measured 1.2 and 2.8 (Supardan and colleagues, 2019)."], "quench_ps": 13.8, "partly_crystallised": false, "density_g_cm3": 2.397, "optical_permittivity_zz": 2.664, "gap_ev": {"r2scan": 3.574, "hse06": 4.503, "dielectric_dependent_pbe0": 6.42, "dielectric_dependent_pbe0_with_vibrations": 6.38}, "cations": {"Al": {"anions_around": 4.231, "median_bond_angstrom": 1.82}, "B": {"anions_around": 2.941, "median_bond_angstrom": 1.419}}, "largest_force_left_ev_angstrom": 0.018, "structure_from_learned_potential": {"lattice_angstrom": [[11.832, 0.0, 0.0], [0.0, 11.832, 0.0], [0.0, 0.0, 11.832]], "sites_fractional": [["O", 0.1907, 0.7232, 0.6126], ["B", 0.8063, 0.622, 0.5645], ["O", 0.103, 0.7509, 0.1323], ["Al", 0.6515, 0.9565, 0.7511], ["O", 0.7282, 0.1122, 0.4366], ["O", 0.5822, 0.0417, 0.8481], ["O", 0.4126, 0.0445, 0.9459], ["O", 0.1178, 0.2705, 0.9739], ["Al", 0.6672, 0.8546, 0.1679], ["Al", 0.8695, 0.1502, 0.4613], ["O", 0.6307, 0.8151, 0.7263], ["O", 0.3197, 0.2089, 0.3524], ["N", 0.72, 0.152, 0.0383], ["O", 0.3937, 0.5945, 0.3036], ["B", 0.4253, 0.3317, 0.0149], ["O", 0.3121, 0.9886, 0.1129], ["Al", 0.5743, 0.787, 0.3927], ["O", 0.907, 0.1072, 0.9894], ["Al", 0.0812, 0.8257, 0.6395], ["Al", 0.0963, 0.1776, 0.8626], ["Al", 0.3067, 0.4945, 0.3835], ["Al", 0.0992, 0.3843, 0.6488], ["B", 0.6656, 0.7617, 0.6322], ["Al", 0.8729, 0.3033, 0.2407], ["Al", 0.0936, 0.7483, 0.9756], ["Al", 0.4386, 0.9296, 0.0436], ["N", 0.6169, 0.7244, 0.2573], ["Al", 0.0826, 0.9993, 0.4142], ["B", 0.7657, 0.365, 0.8438], ["Al", 0.2896, 0.1092, 0.013], ["O", 0.931, 0.8458, 0.3169], ["N", 0.1542, 0.5254, 0.6813], ["O", 0.9041, 0.1311, 0.6023], ["O", 0.1446, 0.9302, 0.2973], ["Al", 0.9059, 0.8386, 0.4624], ["O", 0.9885, 0.0968, 0.7842], ["O", 0.7591, 0.9557, 0.2131], ["O", 0.4096, 0.072, 0.7469], ["N", 0.6065, 0.5506, 0.134], ["Al", 0.0813, 0.4679, 0.2715], ["B", 0.5424, 0.4217, 0.4241], ["N", 0.3587, 0.9371, 0.5411], ["N", 0.4184, 0.7738, 0.405], ["O", 0.0909, 0.2731, 0.748], ["Al", 0.4625, 0.242, 0.3888], ["Al", 0.32, 0.0786, 0.4378], ["Al", 0.0179, 0.0077, 0.0046], ["Al", 0.3019, 0.8373, 0.649], ["O", 0.5919, 0.5186, 0.3976], ["Al", 0.8857, 0.0131, 0.2436], ["O", 0.2043, 0.3974, 0.3263], ["O", 0.6053, 0.0145, 0.6176], ["O", 0.7993, 0.7264, 0.8753], ["O", 0.0448, 0.8886, 0.509], ["B", 0.2004, 0.5976, 0.5962], ["N", 0.7014, 0.7409, 0.0664], ["B", 0.8505, 0.4406, 0.6642], ["O", 0.6952, 0.3804, 0.9305], ["O", 0.3888, 0.793, 0.7506], ["B", 0.8304, 0.1419, 0.0763], ["Al", 0.3607, 0.7459, 0.8848], ["O", 0.7224, 0.309, 0.2238], ["Al", 0.9248, 0.3975, 0.4788], ["Al", 0.0399, 0.8534, 0.2213], ["B", 0.3399, 0.4902, 0.921], ["O", 0.9532, 0.0608, 0.3732], ["N", 0.7947, 0.9843, 0.8033], ["O", 0.6561, 0.604, 0.913], ["N", 0.558, 0.1714, 0.2798], ["Al", 0.4587, 0.0437, 0.6118], ["O", 0.9927, 0.9688, 0.1449], ["O", 0.8138, 0.2523, 0.8163], ["O", 0.5424, 0.9433, 0.1498], ["O", 0.5245, 0.3039, 0.0703], ["N", 0.7944, 0.4583, 0.7675], ["N", 0.2335, 0.4323, 0.9188], ["O", 0.2525, 0.5669, 0.4985], ["O", 0.1718, 0.1084, 0.4525], ["Al", 0.5458, 0.5798, 0.2704], ["O", 0.8784, 0.1578, 0.1838], ["N", 0.3793, 0.9741, 0.338], ["N", 0.7326, 0.6623, 0.6466], ["Al", 0.1557, 0.9225, 0.8602], ["Al", 0.7774, 0.1181, 0.895], ["O", 0.5947, 0.3202, 0.4469], ["O", 0.9511, 0.8539, 0.705], ["Al", 0.1711, 0.5469, 0.8371], ["O", 0.9862, 0.3841, 0.2028], ["O", 0.3221, 0.6011, 0.8737], ["N", 0.2811, 0.7565, 0.2383], ["N", 0.3216, 0.2631, 0.0133], ["B", 0.4684, 0.0567, 0.8433], ["Al", 0.5237, 0.0212, 0.2791], ["Al", 0.9419, 0.2293, 0.7134], ["O", 0.4254, 0.399, 0.4108], ["Al", 0.6836, 0.9779, 0.4945], ["O", 0.1793, 0.9098, 0.7132], ["Al", 0.6903, 0.2404, 0.3598], ["Al", 0.2808, 0.9141, 0.2367], ["Al", 0.7413, 0.6022, 0.7883], ["N", 0.9956, 0.516, 0.3968], ["N", 0.0106, 0.8728, 0.9275], ["N", 0.882, 0.6855, 0.4884], ["B", 0.363, 0.7117, 0.3166], ["Al", 0.8818, 0.8513, 0.8432], ["O", 0.1618, 0.5843, 0.2272], ["N", 0.9364, 0.3643, 0.6324], ["Al", 0.625, 0.2258, 0.1392], ["N", 0.4404, 0.4428, 0.9628], ["N", 0.1593, 0.0554, 0.9398], ["B", 0.9464, 0.6067, 0.4343], ["B", 0.2211, 0.3245, 0.9699], ["O", 0.8251, 0.5042, 0.5619], ["Al", 0.8985, 0.0029, 0.6843], ["B", 0.3871, 0.8896, 0.4305], ["O", 0.6437, 0.8009, 0.5237], ["O", 0.6001, 0.9362, 0.377], ["B", 0.6458, 0.6639, 0.145], ["Al", 0.1947, 0.2664, 0.4071], ["O", 0.1226, 0.3258, 0.5164], ["O", 0.8221, 0.9347, 0.5398], ["Al", 0.592, 0.4727, 0.9982], ["B", 0.716, 0.6968, 0.9584], ["B", 0.1891, 0.6894, 0.1989], ["O", 0.2246, 0.8066, 0.9252], ["N", 0.8567, 0.2889, 0.397], ["O", 0.4373, 0.1476, 0.509], ["O", 0.0697, 0.6285, 0.9025], ["O", 0.4477, 0.7996, 0.9871]]}, "structure_after_r2scan": {"lattice_angstrom": [[11.832, -0.254, 0.188], [-0.254, 11.661, -0.235], [0.188, -0.235, 11.86]], "sites_fractional": [["O", 0.1815, 0.7204, 0.6042], ["B", 0.8047, 0.6136, 0.5613], ["O", 0.1086, 0.7525, 0.127], ["Al", 0.6481, 0.9504, 0.7498], ["O", 0.7274, 0.1182, 0.4465], ["O", 0.5945, 0.0559, 0.8483], ["O", 0.4243, 0.0606, 0.9545], ["O", 0.1089, 0.2687, 0.9675], ["Al", 0.6632, 0.859, 0.1656], ["Al", 0.8712, 0.1529, 0.4662], ["O", 0.6209, 0.8067, 0.7216], ["O", 0.3254, 0.2162, 0.3692], ["N", 0.7136, 0.1548, 0.0479], ["O", 0.396, 0.5947, 0.2963], ["B", 0.4184, 0.331, 0.0275], ["O", 0.3119, 0.9904, 0.1123], ["Al", 0.5705, 0.7878, 0.3919], ["O", 0.8927, 0.0909, 0.9914], ["Al", 0.0756, 0.825, 0.6307], ["Al", 0.1021, 0.172, 0.8535], ["Al", 0.3181, 0.4937, 0.3836], ["Al", 0.1018, 0.3798, 0.6498], ["B", 0.657, 0.7514, 0.6253], ["Al", 0.8789, 0.303, 0.2461], ["Al", 0.0908, 0.7425, 0.9717], ["Al", 0.4429, 0.9405, 0.044], ["N", 0.6147, 0.7299, 0.2526], ["Al", 0.0795, 0.001, 0.4135], ["B", 0.7586, 0.3593, 0.8437], ["Al", 0.2872, 0.1079, 0.0149], ["O", 0.9292, 0.8435, 0.3118], ["N", 0.1667, 0.5205, 0.6823], ["O", 0.9043, 0.1289, 0.6051], ["O", 0.1445, 0.9329, 0.2949], ["Al", 0.8993, 0.8346, 0.4566], ["O", 0.987, 0.0925, 0.7848], ["O", 0.7589, 0.9568, 0.2184], ["O", 0.4192, 0.0804, 0.7571], ["N", 0.6123, 0.5491, 0.1315], ["Al", 0.093, 0.4664, 0.2684], ["B", 0.5527, 0.4353, 0.4282], ["N", 0.3557, 0.9428, 0.5433], ["N", 0.4134, 0.7776, 0.402], ["O", 0.1014, 0.2632, 0.7372], ["Al", 0.4691, 0.2499, 0.4028], ["Al", 0.3195, 0.0844, 0.4498], ["Al", 0.0132, 0.007, 0.0008], ["Al", 0.2966, 0.8345, 0.643], ["O", 0.5993, 0.5342, 0.3953], ["Al", 0.8887, 0.0149, 0.2427], ["O", 0.2129, 0.3971, 0.3242], ["O", 0.6027, 0.0116, 0.6222], ["O", 0.7917, 0.7222, 0.8657], ["O", 0.0405, 0.8884, 0.5045], ["B", 0.2033, 0.5948, 0.595], ["N", 0.6978, 0.7456, 0.0595], ["B", 0.8521, 0.4369, 0.6678], ["O", 0.6862, 0.374, 0.9313], ["O", 0.3809, 0.7856, 0.738], ["B", 0.8226, 0.1367, 0.0801], ["Al", 0.3619, 0.7482, 0.8759], ["O", 0.7297, 0.3174, 0.2341], ["Al", 0.9527, 0.3925, 0.4851], ["Al", 0.0402, 0.8545, 0.2156], ["B", 0.3435, 0.4868, 0.9252], ["O", 0.9547, 0.0637, 0.373], ["N", 0.7904, 0.9766, 0.8031], ["O", 0.6433, 0.6008, 0.9079], ["N", 0.5628, 0.1788, 0.2926], ["Al", 0.4599, 0.0493, 0.6175], ["O", 0.997, 0.9703, 0.1428], ["O", 0.81, 0.2473, 0.8208], ["O", 0.5408, 0.9476, 0.1535], ["O", 0.5124, 0.3004, 0.0854], ["N", 0.7824, 0.4514, 0.7651], ["N", 0.2365, 0.4271, 0.9178], ["O", 0.2608, 0.5651, 0.4984], ["O", 0.1701, 0.113, 0.458], ["Al", 0.5491, 0.5801, 0.2673], ["O", 0.8755, 0.1564, 0.1849], ["N", 0.3773, 0.9805, 0.3422], ["N", 0.7199, 0.6503, 0.6375], ["Al", 0.1547, 0.9162, 0.8564], ["Al", 0.7586, 0.1126, 0.8997], ["O", 0.6032, 0.3369, 0.4568], ["O", 0.9455, 0.8495, 0.699], ["Al", 0.1794, 0.5402, 0.8386], ["O", 0.0001, 0.3731, 0.2034], ["O", 0.3313, 0.5981, 0.8779], ["N", 0.2857, 0.7572, 0.2324], ["N", 0.3098, 0.2646, 0.0236], ["B", 0.4791, 0.0707, 0.8504], ["Al", 0.5259, 0.0259, 0.2871], ["Al", 0.9416, 0.2264, 0.7209], ["O", 0.4356, 0.4075, 0.4158], ["Al", 0.683, 0.9804, 0.497], ["O", 0.176, 0.909, 0.7089], ["Al", 0.6981, 0.2485, 0.3702], ["Al", 0.2824, 0.917, 0.237], ["Al", 0.7274, 0.5956, 0.7796], ["N", 0.0102, 0.5194, 0.397], ["N", 0.0087, 0.8649, 0.923], ["N", 0.8772, 0.6806, 0.4828], ["B", 0.3633, 0.7135, 0.3099], ["Al", 0.8791, 0.8489, 0.8392], ["O", 0.1652, 0.5802, 0.2059], ["N", 0.9412, 0.3634, 0.6445], ["Al", 0.6228, 0.2372, 0.15], ["N", 0.4391, 0.4394, 0.9708], ["N", 0.1602, 0.0536, 0.935], ["B", 0.9484, 0.6042, 0.4306], ["B", 0.2151, 0.322, 0.9723], ["O", 0.8404, 0.5008, 0.5677], ["Al", 0.8943, 0.9988, 0.6823], ["B", 0.3849, 0.8951, 0.4304], ["O", 0.6397, 0.7923, 0.5193], ["O", 0.594, 0.9402, 0.3841], ["B", 0.6462, 0.6667, 0.1407], ["Al", 0.1933, 0.2678, 0.4046], ["O", 0.1012, 0.3309, 0.5034], ["O", 0.8179, 0.9332, 0.5372], ["Al", 0.5897, 0.4726, 0.9959], ["B", 0.7081, 0.6962, 0.9512], ["B", 0.1932, 0.6888, 0.1884], ["O", 0.2238, 0.8041, 0.9178], ["N", 0.8635, 0.2913, 0.4028], ["O", 0.4401, 0.1561, 0.5213], ["O", 0.0719, 0.6146, 0.9041], ["O", 0.4532, 0.8165, 0.9682]]}, "run_times": ["r²SCAN and HSE06 on the channel's crystal in our DFT code (4 atoms): 11 s on 16 vCPUs (Intel Xeon).", "melt, quench and vibrations of the glass with PET-MAD, 6 runs (129 atoms): 2,514 to 3,375 s each on 4 vCPUs (AMD EPYC).", "r²SCAN relaxation of the glass in our DFT code, 6 runs (129 atoms): 149 to 229 s each on 16 vCPUs (AMD EPYC, Intel Xeon).", "levels of the glass in our DFT code, once with HSE06 and twice with dielectric-dependent PBE0, 6 runs (129 atoms): 177 to 288 s each on 16 vCPUs (AMD EPYC, Intel Xeon).", "melt and quench of the insulator on the channel with PET-MAD, 10 runs (314 atoms): 921 to 5,056 s each on 16 vCPUs (AMD EPYC, Intel Xeon).", "r²SCAN relaxation of the stack in our DFT code, 10 runs (404 atoms): 384 to 1,443 s each on 16 vCPUs (AMD EPYC, Intel Xeon)."]}